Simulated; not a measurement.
{"formula": "Na2PbCeSe4", "space_group": "P2/m", "property": "relaxed structure and formation energy", "method": {"name": "r²SCAN+rVV10", "program": "dft", "known_error": "On compounds with a large volume per atom in our tests, it missed measured formation enthalpies by 0.06 eV per atom and volumes by 1.7% on average. Its competing phases and elements may have used any of our builds. Put on one zero, their energies agreed within 0.13 meV per atom in nine of ten, but about one magnetic run in fifty ended in another state."}, "notes": ["A learned potential took the relaxation's first steps, and DFT finished it. No distortion of lower symmetry was looked for, except any that an order of spins or orbitals brings, so the crystal may be unstable against one.", "The values with spin–orbit coupling rest on a further run, with no atom moved. All the others leave it out. In our tests on four compounds of Pb, formation energies lay 0.12 eV per atom below measured enthalpies on average without the coupling, and 0.03 below with it.", "The hull is built from a list of measured and predicted phases of these elements, in the same method. Most of those were relaxed by a learned potential and then loosely by DFT, which in a few left the potential's cell as it was.", "Without spin–orbit coupling, which lowers free atoms of Tl, Pb, Bi and Po, the cohesive energy is too high.", "A label such as Na1 counts that element's sites, in the structure's order.", "The formation energy is relative to bcc Na, fcc Pb, fcc Ce and trigonal Se.", "Our list of phases has no other structure of this formula, so none was compared.", "r²SCAN leaves the 4f electron of trivalent Ce at the Fermi level, which can make an insulator a metal. A partly filled 4f shell has several states in r²SCAN, and a calculation can end in one that is up to 0.1 eV per atom above the lowest.", "Its two gaps alone don't show whether spin–orbit coupling has inverted the bands.", "Without spin–orbit coupling, the gap in r²SCAN+rVV10 of a compound of Pb, Bi or Po can be far wider than the real one, as it is in PbTe and Bi₂Te₃.", "With spin–orbit coupling a gap in r²SCAN+rVV10 is usually too narrow, unless the bands are inverted, so it needn't be nearer the real one than the gap without."], "caution": "Some of these results are doubtful; see the notes after them.", "structure": {"cell": {"a": 7.214, "b": 4.254, "c": 7.428, "beta": 109.41}, "sites": [["Na", "1a", 0, 0, 0], ["Na", "1f", 0, 0.5, 0.5], ["Pb", "1e", 0.5, 0.5, 0], ["Ce", "1g", 0.5, 0, 0.5], ["Se", "2m", 0.2601, 0, 0.7327], ["Se", "2n", 0.2643, 0.5, 0.2684]], "relaxed_in": "r²SCAN+rVV10", "before_relaxation": {"source": "a calculated one from the Alexandria database", "space_group": "P2/m", "cell": {"a": 7.335, "b": 4.299, "c": 7.504, "beta": 109.3}, "sites": [["Na", "1a", 0, 0, 0], ["Na", "1f", 0, 0.5, 0.5], ["Pb", "1e", 0.5, 0.5, 0], ["Ce", "1g", 0.5, 0, 0.5], ["Se", "2m", 0.2632, 0, 0.7324], ["Se", "2n", 0.268, 0.5, 0.2707]]}}, "values": {"formation_energy_eV_per_atom": -1.402, "energy_above_hull_meV_per_atom": 13, "cohesive_energy_eV_per_atom": 3.97, "band_gap_eV": 0.42, "gap_is_direct": false, "least_direct_gap_eV": 0.46, "density_g_per_cm3": 5.48, "volume_Å3_per_atom": 26.87, "magnetic_order": "none", "formation_energy_with_spin_orbit_eV_per_atom": -1.377, "band_gap_with_spin_orbit_eV": 0.27, "least_direct_gap_with_spin_orbit_eV": 0.39, "dimensions_of_bonding": 3, "is_polar": false, "nearest_neighbours_Å": {"Ce–Se": 2.82, "Na–Se": 2.96, "Pb–Se": 3.02}, "neighbours": {"Na1": "6 Se (4 at 3.10 and 2 at 3.15 Å) [NaSe₆ octahedron, angles 87 to 93°]", "Na2": "6 Se (2 at 2.96 and 4 at 2.98 Å) [NaSe₆ octahedron, angles 86 to 94°]", "Pb": "6 Se (2 at 3.02 and 4 at 3.03 Å) [PbSe₆ octahedron, angles 84 to 96°]", "Ce": "6 Se (2 at 2.82 and 4 at 2.90 Å) [CeSe₆ octahedron, angles 86 to 94°]", "Se1": "1 Ce at 2.82 Å, 3 Na (2 at 2.98 and 1 at 3.15 Å) and 2 Pb at 3.03 Å", "Se2": "2 Ce at 2.90 Å, 3 Na (1 at 2.96 and 2 at 3.10 Å) and 1 Pb at 3.02 Å"}, "lowest_mixture_of_other_formulas": [{"formula": "Na2CeSe3", "space_group": "C2/m", "share_of_atoms": 0.75, "formation_energy_eV_per_atom": -1.663, "structure_is_from": "Alexandria"}, {"formula": "PbSe", "space_group": "Fm-3m", "share_of_atoms": 0.25, "formation_energy_eV_per_atom": -0.669, "structure_is_from": "the Materials Project"}], "energy_above_that_mixture_meV_per_atom": 13}, "notes_on_the_results": {"notes": ["With a gap as narrow as this crystal's, r²SCAN+rVV10 can put the wrong valley lowest, as it does in Ge.", "Through its 6 Se, Na1 shares edges with 6 Na, 4 Pb and 2 Ce, and corners with 6 Ce. Through its 6 Se, Na2 shares edges with 6 Na, 2 Pb and 4 Ce, and corners with 6 Pb. Through its 6 Se, Pb shares edges with 6 Na, 2 Pb and 4 Ce, and corners with 6 Na. Through its 6 Se, Ce shares edges with 6 Na, 4 Pb and 2 Ce, and corners with 6 Na.", "No moments survive from a start with parallel spins.", "The band gap is indirect, from a point near k = (0, 0.06, 0.5) to the zone-boundary point k = (0.5, 0.5, 0). The least direct gap lies at a point near k = (0, 0.06, 0.5). Here k is in the reciprocal axes of the conventional cell.", "Its Ce comes out tetravalent, with no moment, which is doubtful in a compound without N, O, F or Cl: in our tests Ce was trivalent in all 30 such compounds that had a gap and a measured structure, though most of their formulas ask for that. So the real crystal, if it exists, may have moments on Ce, and then a narrower gap or none, whatever the method's usual error."]}, "run_times": {"relaxation_and_ground_state": ["The learned potential PET-MAD, first guess at the structure, which DFT may not use (8 atoms): 19 s on 4 vCPUs (AMD EPYC).", "r²SCAN+rVV10 single point, 3 runs (8 atoms): from 9 s (54 k-points) to 21 s (200 k-points) on 4 vCPUs, summing to 43 s.", "r²SCAN+rVV10 single point (8 atoms, 256 k-points): 12 s on 16 vCPUs (Intel Xeon).", "r²SCAN+rVV10 relaxation (8 atoms, 96 k-points, 5 steps): 10 s on 16 vCPUs (Intel Xeon).", "r²SCAN+rVV10 single point with band energies (8 atoms, 120 k-points, bands at 185 k-points): 15 s on 16 vCPUs (Intel Xeon).", "r²SCAN+rVV10 single point with band energies (8 atoms, 120 k-points, bands at 36 k-points): 10 s on 4 vCPUs (AMD EPYC).", "r²SCAN+rVV10+SOC single point with band energies, 2 runs (8 atoms, 54 k-points): 7 s (with a search for the band edges over many further k-points) and 13 s (bands at 13 k-points) on 16 vCPUs.", "Together these used 20 vCPU-minutes."]}}